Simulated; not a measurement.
{"reaction": "[Li(OiPr)]2 → 2 Li(OiPr)", "what": "Splitting the dimer of isopropoxolithium, in the gas", "ligands": {"OiPr": "isopropoxo"}, "about": "Each species is calculated as one uncharged molecule in vacuum, in its lowest form found, whatever its form in a real solid, liquid or vapour. Molecules are chosen to fill series, and some have never been made.", "series": ["Splitting the dimer of M(OiPr), in the gas", "Splitting the dimer of LiZ, in the gas"], "method": {"program": "The DFT code, in Gaussian basis sets, with all electrons and scalar relativity (X2C).", "structures": "Shapes, conformers and spins were searched with the learned potential OrbMol-v2. The lowest few of each spin were then relaxed in PBE0-D3(BJ), which also gave the harmonic vibrations. That used x2c-TZVPPall on C and H, and the energies' basis on other atoms.", "energies": "Single points on those structures, each with a search for lower electronic states, in x2c-TZVPPall (quadruple zeta from K on) with added diffuse functions, and with no counterpoise correction. Open shells are unrestricted, and so is a singlet where that lowers it. Each species has the spin that is lowest in ωB97M-V, which is the main method. ωB97M(2) is a double hybrid.", "CCSD(T)": "On restricted Hartree–Fock orbitals, in x2c-TZVPPall, plus MP2's change on going to x2c-QZVPPall with added diffuse functions. Hf to Hg instead have cc-pwCVTZ-PP and cc-pwCVQZ-PP, with core potentials. The valence is correlated, with any shells just under it, and the rest is frozen. It isn't extrapolated to a complete basis.", "thermal_terms": "An ideal gas at 1 bar, of rigid rotors with PBE0-D3(BJ)'s unscaled harmonic vibrations. The entropy of modes under about 100 cm⁻¹ is damped by Grimme's formula. Only one conformer counts, so entropies and free energies of floppy molecules are rough. All the methods share these terms, and the spin–orbit shift.", "charges_and_bond_orders": "Intrinsic charges and spin populations come from the DFT code's own form of intrinsic atomic orbitals, and bond orders are Wiberg–Mayer indices in similar orbitals.", "spin_orbit_coupling": "Only degenerate radicals' first-order lowering is counted, from their PBE0 orbitals, or for a free atom from the DFT code's built-in PBE atom."}, "check_against_measurements": "This reaction counts as unchecked, as the check had too few cases like it. On 20 measured enthalpies of splitting dimers (halides of Li, Na, K, Al, Ga, In, Sn and Fe, and Al2Me6), ωB97M-V is off by a mean of 5 kJ/mol (3.1%), and passes the marks that were set beforehand.", "check_of_the_search": "Of 139 random reactions that were searched again, with 2.5 times the effort and other random starts, 0 of 263 species and 2 of 32 saddles came out over 4 kJ/mol lower. The largest fall in a barrier was 41 kJ/mol (13%). The reaction enthalpies moved by a mean of 0.1 kJ/mol (0.04%). That leaves out 1 whose repeat hadn't ended.", "products_less_reactants": {"enthalpy_at_298_K_kJ_per_mol": {"ωB97M-V": 236.3, "PBE0-D3(BJ)": 242.9, "r²SCAN-D4": 236.7, "ωB97M(2)": 236.3, "CCSD(T)": 240.6}, "agreement": "The 5 values agree on its sign. They span 7 kJ/mol, or 3% of ωB97M-V's.", "its_parts_kJ_per_mol": {"ωB97M-V electronic energy": 242.3, "spin–orbit shift": 0.0, "PBE0-D3(BJ) zero-point energy": -6.0, "heating to 298 K": 0.0}, "PBE0-D3(BJ)_entropy_at_298_K_J_per_mol_K": 173, "ωB97M-V_Gibbs_energy_at_1_bar_kJ_per_mol": {"298 K": 185, "500 K": 146, "700 K": 107}, "D3(BJ)_dispersion's_part_of_PBE0's_value_kJ_per_mol": 11.2}, "ceilings_on_the_rate": {"method": "A rough ceiling, as no path was searched: the equilibrium constant, times the rate at which the two products would rejoin if every collision of hard spheres 5 Å across did so, and at most kT/h. A barrier to rejoining, a change of spin or the need to line up makes the real rate lower, perhaps by powers of ten. It's the forward rate alone, in the high-pressure limit, so a small molecule at a reactor's pressure can be far slower, and a surface far faster. The rates aren't checked against measurements, and an error of 10 kJ/mol changes one 8-fold at 300 °C. The methods share their entropies, whose error can be tenfold too, and isn't in the spread.", "200 °C": {"log10_of_the_rate_per_s": {"ωB97M-V": -7.1, "PBE0-D3(BJ)": -7.9, "r²SCAN-D4": -7.2, "ωB97M(2)": -7.2, "CCSD(T)": -7.6}, "spread_across_methods_in_powers_of_ten": 0.7, "in_ωB97M-V": {"set_by": "the products' parting", "ΔH_kJ_per_mol": 234, "log10_of_the_prefactor_of_exp(−ΔH/RT)_per_s": 18.7}}, "300 °C": {"log10_of_the_rate_per_s": {"ωB97M-V": -2.5, "PBE0-D3(BJ)": -3.1, "r²SCAN-D4": -2.6, "ωB97M(2)": -2.5, "CCSD(T)": -2.9}, "spread_across_methods_in_powers_of_ten": 0.6, "in_ωB97M-V": {"set_by": "the products' parting", "ΔH_kJ_per_mol": 232, "log10_of_the_prefactor_of_exp(−ΔH/RT)_per_s": 18.7}}, "400 °C": {"log10_of_the_rate_per_s": {"ωB97M-V": 0.7, "PBE0-D3(BJ)": 0.2, "r²SCAN-D4": 0.7, "ωB97M(2)": 0.7, "CCSD(T)": 0.4}, "spread_across_methods_in_powers_of_ten": 0.5, "in_ωB97M-V": {"set_by": "the products' parting", "ΔH_kJ_per_mol": 231, "log10_of_the_prefactor_of_exp(−ΔH/RT)_per_s": 18.6}}}, "species": [{"species": "[Li(OiPr)]2", "name": "isopropoxolithium dimer", "formula": "C6H14Li2O2", "spin": "singlet", "starts_relaxed": {"by the learned potential": 56, "by DFT, until clearly higher": 2}, "in_PBE0-D3(BJ)": {"bonds_to_the_centre": [{"ligand": "OiPr", "count": 2, "binds": "bridging", "distances_Å": {"Li–O": [1.773, 1.775]}, "sum_of_those_bonds'_orders": 0.3, "ligand's_intrinsic_charge_e": -0.87}], "angles_degrees": {"O–Li–O": [102]}, "distance_between_the_centres_Å": 2.243, "bond_order_between_the_centres": 0.0, "centre's_charge_e": {"intrinsic": 0.87, "Bader": 0.9}, "dipole_moment_D": 0.01, "highest_filled_level_eV": -6.2, "orbital_gap_eV": 5.68, "zero_point_energy_kJ_per_mol": 519.9, "entropy_at_298_K_J_per_mol_K": 468, "strongest_harmonic_infrared_bands_[cm⁻¹,km/mol]": [[578, 198], [642, 235], [1030, 181], [1221, 497], [2908, 186]], "atoms_Å": "Li 0.000 0.000 0.000; C 3.098 -1.207 2.410; C 2.713 -0.562 1.085; C 2.998 -1.513 -0.071; O 1.389 -0.171 1.090; H 2.920 -0.512 3.236; H 4.152 -1.496 2.437; H 2.492 -2.103 2.578; H 3.368 0.318 0.950; H 4.049 -1.810 -0.109; H 2.749 -1.038 -1.024; H 2.388 -2.416 0.032; Li 0.081 0.193 2.233; C -3.003 1.496 -0.117; C -2.632 0.755 1.162; C -2.928 1.619 2.381; O -1.308 0.364 1.142; H -2.818 0.863 -0.989; H -4.056 1.788 -0.132; H -2.393 2.399 -0.213; H -3.288 -0.132 1.226; H -3.979 1.914 2.431; H -2.689 1.075 3.299; H -2.318 2.527 2.350"}}, {"species": "Li(OiPr)", "name": "isopropoxolithium", "formula": "C3H7LiO", "spin": "singlet", "starts_relaxed": {"by the learned potential": 24, "by DFT, until clearly higher": 1}, "in_PBE0-D3(BJ)": {"bonds_to_the_centre": [{"ligand": "OiPr", "count": 1, "distances_Å": {"Li–O": 1.584}, "bond_order": 0.26, "relaxed_force_constant_N_per_m": 258, "ligand's_intrinsic_charge_e": -0.93}], "centre's_charge_e": {"intrinsic": 0.93, "Bader": 0.91}, "dipole_moment_D": 5.45, "highest_filled_level_eV": -5.78, "orbital_gap_eV": 4.75, "zero_point_energy_kJ_per_mol": 256.9, "entropy_at_298_K_J_per_mol_K": 321, "strongest_harmonic_infrared_bands_[cm⁻¹,km/mol]": [[117, 73], [133, 78], [1283, 334], [2888, 102], [3107, 128]], "atoms_Å": "Li 0.000 0.000 0.000; C -1.912 -2.157 -2.429; C -2.161 -1.759 -0.977; C -2.271 -3.001 -0.098; O -1.182 -0.917 -0.521; H -2.708 -2.798 -2.819; H -1.848 -1.265 -3.056; H -0.964 -2.697 -2.507; H -3.145 -1.253 -0.946; H -3.077 -3.664 -0.425; H -2.461 -2.710 0.938; H -1.330 -3.558 -0.127"}}], "notes_on_the_results": {"remarks": ["The dimer is bridged by 2 OiPr."]}, "run_times": ["search over shapes, conformers and spins, with the learned potential OrbMol-v2, 2 runs (12 to 24 atoms): 24 to 203 s each on 4 vCPUs (AMD EPYC).", "PBE0-D3(BJ) relaxations and vibrations, in the DFT code (24 atoms): 216 s on 8 vCPUs (AMD EPYC).", "single points in four functionals, with PBE0's charges and bond orders, in the DFT code (24 atoms): 141 s on 8 vCPUs (AMD EPYC).", "PBE0-D3(BJ) relaxations and vibrations, in the DFT code (12 atoms): 70 s on 4 vCPUs (AMD EPYC).", "single points in four functionals, with PBE0's charges and bond orders, in the DFT code (12 atoms): 72 s on 4 vCPUs (AMD EPYC).", "CCSD(T) in a triple-zeta basis, and MP2 in a quadruple-zeta one, in the DFT code (24 atoms): 465 s on 32 vCPUs (AMD EPYC).", "CCSD(T) in a triple-zeta basis, and MP2 in a quadruple-zeta one, in the DFT code (12 atoms): 61 s on 8 vCPUs (AMD EPYC)."]}